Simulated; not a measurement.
{"formula": "NiPd8Ag2", "space_group": "C2/m", "property": "relaxed structure and formation energy", "method": {"name": "r²SCAN", "program": "dft", "known_error": "On magnetic metals in our tests, it missed measured formation enthalpies by 0.08 eV per atom and volumes by 2% on average. Its competing phases and elements may have used any of our builds. Put on one zero, their energies agreed within 0.13 meV per atom in nine of ten, but about one magnetic run in fifty ended in another state."}, "notes": ["A learned potential took the relaxation's first steps, and DFT finished it. No distortion of lower symmetry was looked for, except any that an order of spins or orbitals brings, so the crystal may be unstable against one.", "The hull is built from a list of measured and predicted phases of these elements, in the same method. Most of those were relaxed by a learned potential and then loosely by DFT, which in a few left the potential's cell as it was.", "In our tests the cohesive energies of 22 transition metals missed by 0.4 eV per atom on average, and a compound carries its elements' errors in proportion.", "The states at the Fermi level are averaged over about 0.1 eV.", "A label such as Pd1 counts that element's sites, in the structure's order.", "The formation energy is relative to ferromagnetic fcc Ni, fcc Pd (ferromagnetic in r²SCAN, unlike the real metal; the moments lower that metal by about 10 meV per Pd atom) and fcc Ag.", "Our list of phases has no other structure of this formula, so none was compared.", "r²SCAN can give a metal moments that are too large, or that the real one lacks, and can choose the wrong order."], "values": {"formation_energy_eV_per_atom": -0.013, "energy_above_hull_meV_per_atom": 23, "cohesive_energy_eV_per_atom": 3.94, "band_gap_eV": 0.0, "states_at_fermi_level_per_eV_per_atom": 0.83, "unenhanced_sommerfeld_coefficient_mJ_per_K2_per_mol_of_atoms": 1.95, "density_g_per_cm3": 11.29, "volume_Å3_per_atom": 15.05, "magnetic_order": "ferromagnetic", "kind_of_order_is_decided_in_this_method": true, "net_moment_μB_per_formula_unit": 3.17, "dimensions_of_bonding": 3, "is_polar": false, "nearest_neighbours_Å": {"Ni–Pd": 2.67, "Pd–Pd": 2.68, "Pd–Ag": 2.78}, "neighbours": {"Ni": "12 Pd at 2.67 to 2.77 Å [cuboctahedron]", "Pd1": "1 Ni at 2.67 Å, 8 Pd at 2.70 to 2.84 Å and 3 Ag (1 at 2.81 and 2 at 2.82 Å) [cuboctahedron]", "Pd2": "1 Ni at 2.74 Å, 8 Pd at 2.75 to 2.87 Å and 3 Ag at 2.78 Å [cuboctahedron]", "Pd3": "7 Pd at 2.68 to 2.87 Å, 2 Ni at 2.70 Å and 3 Ag (2 at 2.84 and 1 at 2.85 Å) [cuboctahedron]", "Pd4": "9 Pd at 2.68 to 2.83 Å, 2 Ni at 2.77 Å and 1 Ag at 2.79 Å [cuboctahedron]", "Ag": "10 Pd at 2.78 to 2.85 Å and 2 Ag at 2.79 Å [cuboctahedron]"}, "shortest_distances_of_other_pairs_Å": {"Ni–Ag": 3.91, "Ni–Ni": 3.92}, "lowest_mixture_of_other_formulas": [{"formula": "PdAg", "space_group": "R-3m", "share_of_atoms": 0.364, "formation_energy_eV_per_atom": -0.076, "structure_is_from": "the Materials Project"}, {"formula": "NiPd3", "space_group": "P4/mmm", "share_of_atoms": 0.364, "formation_energy_eV_per_atom": -0.023, "structure_is_by_analogy": true}, {"formula": "Pd", "share_of_atoms": 0.273}], "energy_above_that_mixture_meV_per_atom": 23}, "structure": {"cell": {"a": 14.15, "b": 3.916, "c": 6.21, "beta": 105.75}, "sites": [["Ni", "2a", 0, 0, 0], ["Pd", "4i", 0.0867, 0, 0.4394], ["Pd", "4i", 0.1786, 0, 0.9076], ["Pd", "4i", 0.3695, 0, 0.8299], ["Pd", "4i", 0.4557, 0, 0.272], ["Ag", "4i", 0.2735, 0, 0.3631]], "relaxed_in": "r²SCAN", "before_relaxation": {"source": "a calculated one from the Alexandria database", "space_group": "C2/m", "cell": {"a": 14.295, "b": 3.944, "c": 6.301, "beta": 105.73}, "sites": [["Ni", "2a", 0, 0, 0], ["Pd", "4i", 0.0866, 0, 0.4414], ["Pd", "4i", 0.1783, 0, 0.9086], ["Pd", "4i", 0.37, 0, 0.8304], ["Pd", "4i", 0.4553, 0, 0.2715], ["Ag", "4i", 0.2731, 0, 0.363]]}}, "run_times": {"relaxation_and_ground_state": ["The learned potential PET-OMat, first guess at the structure, which DFT may not use (11 atoms): 9 s on 4 vCPUs (AMD EPYC).", "r²SCAN single point, 2 runs (11 atoms): 33 s (72 k-points, spin-polarised) and 50 s (315 k-points, light settings) on 4 vCPUs (Intel Xeon).", "r²SCAN single point, 15 runs (spin-polarised): from 15 s (11 atoms, 360 k-points, light settings) to 3.9 min (22 atoms, 168 k-points, light settings) on 16 vCPUs, summing to 19 min.", "r²SCAN relaxation, 3 runs (spin-polarised): from 25 s (11 atoms, 225 k-points, 5 steps) to 3.2 min (44 atoms, 160 k-points, 4 steps) on 16 vCPUs, summing to 4.5 min.", "r²SCAN single point with band energies (11 atoms, 640 k-points, bands at 383 k-points, spin-polarised): 58 s on 16 vCPUs (AMD EPYC).", "Together these used 6.7 vCPU-hours."]}}